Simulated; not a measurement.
{"formula": "CuInS2", "space_group": "Pna2_1", "property": "effective masses", "method": {"name": "r²SCAN without spin–orbit coupling or phonons, as the bare bands' conductivity masses, averaged over each edge's carriers at 300 K", "program": "The DFT code and BoltzTraP2 26.3.1"}, "notes": ["A carrier's mass is the harmonic mean over directions.", "The distance to the next band is the least at one k-point, among the states within 0.1 eV of the edge.", "A density-of-states mass gives the effective density of states at 300 K, and can lie under the conductivity mass where a band isn't parabolic.", "Spin–orbit coupling on its heavy atoms can change the masses markedly.", "The remaining notes are on the crystal's structure and ground state.", "r²SCAN puts Cu's and Ag's filled d levels too high, so such a compound's gap is typically 0.6 to 1.1 eV too narrow, and can close."], "caution": "Some of these results are doubtful; see the notes after them.", "structure": {"cell": {"a": 6.769, "b": 7.797, "c": 6.432}, "sites": [["Cu", "4a", 0.0839, 0.1255, 0], ["In", "4a", 0.0869, 0.624, 0.002], ["S", "4a", 0.0714, 0.1117, 0.6425], ["S", "4a", 0.0925, 0.6389, 0.6143]], "relaxed_in": "r²SCAN", "starting_structure": "a calculated one from the Open Quantum Materials Database"}, "values": {"electron_mass_mₑ": 0.11, "electron_masses_by_direction_mₑ": {"along c": 0.098, "along b": 0.11, "along a": 0.11}, "electron_density_of_states_mass_mₑ": 0.095, "effective_density_of_conduction_states_at_300_K_per_cm3": 7.3e+17, "conduction_bottom_at": "Γ", "distance_to_the_next_conduction_band_eV": 0.96, "hole_mass_mₑ": 1.4, "hole_masses_by_direction_mₑ": {"along b": 1.3, "along a": 1.4, "along c": 1.6}, "hole_density_of_states_mass_mₑ": 2.0, "effective_density_of_valence_states_at_300_K_per_cm3": 6.9e+19, "valence_top_at": "Γ", "distance_to_the_next_valence_band_eV": 0.0}, "measured": ["Measured on CuInS2 (I-42d): electron mass 0.16 m_e.", "Measured on CuInS2 (roquesite, I-42d): hole mass 1.3 m_e (Hall effect)."], "ground_state": {"method": "r²SCAN", "program": "dft", "energy_above_hull_meV_per_atom": 0, "magnetic_order": "none"}, "notes_on_the_results": {"notes": ["The gap of these bands, 0.40 eV, is well under HSE06's with spin–orbit coupling, 1.20, so a light band's mass is probably too light."], "on_the_method": {"known_error": "These bands' gap is far from HSE06's, which our tests don't cover, and a light band's mass can then be off by a factor of two or more."}}, "run_times": {"this_property": ["r²SCAN single point with band energies, 6 runs (16 atoms, 72 k-points): from 16 s (bands at 39 k-points) to 34 s (bands at 320 k-points) on 16 vCPUs (AMD EPYC), summing to 2.7 min.", "BoltzTraP2, band interpolation and Boltzmann transport (16 atoms, 5 bands, 352 irreducible k-points): 9 s on 4 vCPUs (Intel Xeon).", "Together these used 44 vCPU-minutes."]}}